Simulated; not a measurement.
{"material": "amorphous Nb₀.₇Ti₀.₃O₂.₃₅ on InGaAs₂", "family": "amorphous insulators on silicon, germanium and other cubic channels", "design": {"channel": "InGaAs2", "host": "Nb", "guest": "Ti", "share": 0.3, "nitrogen": 0}, "what": "one cell of amorphous Nb₀.₇Ti₀.₃O₂.₃₅", "formula": "Nb22Ti9O73", "method": "Quenched from the melt with the learned potential PET-MAD, which also gave the vibrations, and relaxed with its cell in r²SCAN (our DFT code). The gap with vibrations is from one snapshot, so its difference from the gap at rest is noisy. A gap is at Γ. It passes over one filled level for every 20 anions, and up to as many empty ones that are spread over fewer than ten atoms. The optical permittivity is from r²SCAN in VASP.", "check_against_measurements": {"summary": "This method failed its check, against internal photoemission from one group on 12 channels and photoemission from seven groups on silicon. Between channels, a change in the insulator's conduction edge over the channel's valence edge was 0.68 eV off (root mean square), where 0.5 was allowed and predicting no change gives 0.70. A change of insulator was 0.69 eV off for electrons, against 0.64, and 0.87 for holes, against 0.92. Without silica, both were about twice as far off as predicting no change. Against internal photoemission, the conduction edges of insulators other than silica lay 0.5 eV too low on silicon, on average, and 0.5 eV too high on germanium. Barriers for holes were 0.7 eV too high on average, and Al₂O₃'s and HfO₂'s on silicon 0.9 to 2.3 eV too high. Nine of the alloy channels weren't compared, SiGe among them. The channel's gap, which the barrier for electrons subtracts, is unchecked, as are the density, the permittivity and the bonds.", "properties": {}}, "caveats": ["By our own rule, a cell is partly crystallised if its cations' strongest Bragg peak is over half a perfect crystal's. Glassy ones have 0.15 to 0.4 of it, and some lie between.", "The hybrid's gaps of these glasses can miss those of real films by about 2 eV either way. Silica's is 9.9 eV against a measured 8.9 (Afanas'ev and Stesmans, 2000)."], "quench_ps": 13.8, "partly_crystallised": false, "density_g_cm3": 2.864, "optical_permittivity_zz": 3.45, "gap_ev": {"r2scan": 3.304, "hse06": 4.367, "dielectric_dependent_pbe0": 5.495, "dielectric_dependent_pbe0_with_vibrations": 5.372}, "cations": {"Nb": {"anions_around": 5.545, "median_bond_angstrom": 1.956}, "Ti": {"anions_around": 5.222, "median_bond_angstrom": 1.904}}, "largest_force_left_ev_angstrom": 0.066, "structure_from_learned_potential": {"lattice_angstrom": [[12.948, 0.0, 0.0], [0.0, 12.948, 0.0], [0.0, 0.0, 12.948]], "sites_fractional": [["Nb", 0.4308, 0.3571, 0.3111], ["O", 0.059, 0.3464, 0.4245], ["O", 0.9547, 0.3999, 0.8131], ["Nb", 0.1699, 0.7126, 0.3867], ["O", 0.7226, 0.1368, 0.9198], ["O", 0.1178, 0.6376, 0.7158], ["O", 0.494, 0.2263, 0.9611], ["O", 0.0295, 0.9601, 0.298], ["O", 0.0719, 0.2253, 0.9019], ["O", 0.1994, 0.2139, 0.2902], ["O", 0.6229, 0.0403, 0.0472], ["O", 0.9463, 0.5335, 0.3386], ["O", 0.5741, 0.5264, 0.4977], ["O", 0.0449, 0.9367, 0.8955], ["Ti", 0.9322, 0.5488, 0.1697], ["Nb", 0.8973, 0.934, 0.8416], ["O", 0.2354, 0.4456, 0.0604], ["O", 0.9371, 0.0012, 0.5077], ["Nb", 0.5652, 0.1127, 0.9288], ["Ti", 0.225, 0.5149, 0.1946], ["O", 0.0473, 0.1577, 0.5384], ["Nb", 0.8838, 0.4687, 0.9382], ["Nb", 0.0804, 0.2853, 0.2818], ["O", 0.9736, 0.2345, 0.6869], ["O", 0.7644, 0.4874, 0.8873], ["O", 0.3988, 0.2212, 0.2638], ["O", 0.2068, 0.5952, 0.3227], ["Ti", 0.1443, 0.7206, 0.1111], ["O", 0.7663, 0.2678, 0.7501], ["O", 0.1769, 0.2898, 0.6535], ["O", 0.1951, 0.851, 0.0519], ["O", 0.0958, 0.6983, 0.9735], ["Nb", 0.0316, 0.3157, 0.5686], ["Nb", 0.2659, 0.3472, 0.7441], ["O", 0.812, 0.1837, 0.1135], ["O", 0.848, 0.9833, 0.9704], ["O", 0.6823, 0.2851, 0.5385], ["O", 0.7655, 0.4503, 0.3894], ["Ti", 0.7629, 0.061, 0.0525], ["Nb", 0.9071, 0.2911, 0.111], ["O", 0.1211, 0.7949, 0.2385], ["Nb", 0.9387, 0.903, 0.1816], ["Nb", 0.4743, 0.4467, 0.5766], ["Ti", 0.2974, 0.1549, 0.1914], ["O", 0.1249, 0.4123, 0.2321], ["O", 0.0298, 0.2268, 0.1494], ["Nb", 0.7369, 0.1171, 0.7675], ["O", 0.3397, 0.4531, 0.247], ["O", 0.1564, 0.4164, 0.858], ["Ti", 0.8985, 0.4091, 0.3859], ["Nb", 0.9416, 0.0837, 0.6328], ["Nb", 0.0756, 0.5103, 0.7665], ["Nb", 0.343, 0.149, 0.9612], ["O", 0.8206, 0.978, 0.1642], ["O", 0.0599, 0.6007, 0.1603], ["O", 0.0245, 0.7136, 0.4169], ["O", 0.8982, 0.5999, 0.0291], ["O", 0.2404, 0.2316, 0.0723], ["O", 0.0362, 0.3834, 0.032], ["O", 0.3893, 0.3532, 0.677], ["O", 0.3865, 0.5547, 0.6009], ["O", 0.7642, 0.4965, 0.596], ["O", 0.2273, 0.0604, 0.9466], ["O", 0.1702, 0.0126, 0.4152], ["O", 0.5943, 0.1131, 0.7762], ["O", 0.9723, 0.9673, 0.709], ["O", 0.2548, 0.8308, 0.3685], ["Ti", 0.9635, 0.7039, 0.9553], ["O", 0.8709, 0.3013, 0.9585], ["O", 0.322, 0.7239, 0.7263], ["O", 0.5823, 0.411, 0.6735], ["O", 0.2176, 0.6883, 0.5223], ["O", 0.8957, 0.3463, 0.5264], ["O", 0.7664, 0.9695, 0.7817], ["O", 0.0369, 0.9984, 0.1065], ["O", 0.0433, 0.4465, 0.6388], ["O", 0.4282, 0.3698, 0.4617], ["O", 0.9904, 0.1693, 0.3409], ["O", 0.8969, 0.1139, 0.8149], ["O", 0.2885, 0.2694, 0.8757], ["O", 0.8012, 0.1052, 0.6286], ["O", 0.9145, 0.3401, 0.2629], ["Nb", 0.7165, 0.3594, 0.6421], ["Nb", 0.0336, 0.0583, 0.4145], ["O", 0.2481, 0.0212, 0.2147], ["O", 0.8466, 0.644, 0.2201], ["O", 0.9755, 0.5791, 0.8575], ["O", 0.433, 0.0525, 0.8947], ["Nb", 0.261, 0.6338, 0.6532], ["O", 0.8587, 0.435, 0.0996], ["Nb", 0.1665, 0.3441, 0.9932], ["Nb", 0.9515, 0.25, 0.8409], ["O", 0.2356, 0.4899, 0.7141], ["Nb", 0.8931, 0.6899, 0.3532], ["O", 0.7842, 0.6662, 0.4434], ["O", 0.2537, 0.6424, 0.1301], ["O", 0.3877, 0.1073, 0.0901], ["O", 0.5525, 0.3864, 0.2704], ["Nb", 0.1304, 0.9654, 0.003], ["O", 0.884, 0.8229, 0.2989], ["O", 0.8958, 0.7929, 0.8607], ["Ti", 0.1814, 0.9294, 0.2963], ["Ti", 0.7122, 0.5431, 0.4785], ["O", 0.9544, 0.801, 0.0815]]}, "structure_after_r2scan": {"lattice_angstrom": [[12.733, 0.266, -0.634], [0.266, 12.953, 0.095], [-0.634, 0.095, 12.845]], "sites_fractional": [["Nb", 0.4226, 0.3472, 0.3414], ["O", 0.0931, 0.3217, 0.4292], ["O", 0.9539, 0.3978, 0.7996], ["Nb", 0.166, 0.7254, 0.3818], ["O", 0.7232, 0.1305, 0.9116], ["O", 0.0974, 0.6341, 0.6886], ["O", 0.5055, 0.2208, 0.9557], ["O", 0.0156, 0.9345, 0.3181], ["O", 0.0801, 0.2379, 0.909], ["O", 0.1913, 0.2295, 0.2633], ["O", 0.6262, 0.0187, 0.0238], ["O", 0.9313, 0.5097, 0.4183], ["O", 0.5725, 0.5485, 0.5152], ["O", 0.0515, 0.958, 0.9171], ["Ti", 0.9705, 0.5192, 0.1412], ["Nb", 0.9069, 0.9409, 0.8396], ["O", 0.238, 0.4499, 0.0729], ["O", 0.9208, 0.0121, 0.4926], ["Nb", 0.5649, 0.106, 0.907], ["Ti", 0.2196, 0.5242, 0.1984], ["O", 0.0582, 0.1389, 0.5371], ["Nb", 0.8909, 0.4663, 0.9224], ["Nb", 0.0691, 0.2932, 0.2809], ["O", 0.9873, 0.2221, 0.685], ["O", 0.7625, 0.4721, 0.8529], ["O", 0.3936, 0.2077, 0.2979], ["O", 0.2051, 0.6037, 0.3316], ["Ti", 0.1584, 0.7234, 0.1021], ["O", 0.7737, 0.275, 0.7602], ["O", 0.1937, 0.283, 0.6532], ["O", 0.2169, 0.8498, 0.0586], ["O", 0.1119, 0.698, 0.9611], ["Nb", 0.0508, 0.2965, 0.5654], ["Nb", 0.278, 0.3557, 0.7484], ["O", 0.7891, 0.1757, 0.109], ["O", 0.8515, 0.9728, 0.965], ["O", 0.6192, 0.3467, 0.6072], ["O", 0.7297, 0.4387, 0.4038], ["Ti", 0.7647, 0.0452, 0.0468], ["Nb", 0.8754, 0.2867, 0.1092], ["O", 0.1035, 0.7888, 0.2256], ["Nb", 0.9437, 0.8653, 0.1822], ["Nb", 0.4875, 0.4639, 0.6002], ["Ti", 0.3042, 0.1581, 0.1944], ["O", 0.0821, 0.4298, 0.2253], ["O", 0.0116, 0.2415, 0.1333], ["Nb", 0.735, 0.1253, 0.7584], ["O", 0.3148, 0.4363, 0.2743], ["O", 0.1639, 0.4273, 0.8506], ["Ti", 0.8633, 0.3941, 0.3907], ["Nb", 0.9377, 0.0837, 0.6202], ["Nb", 0.0678, 0.5096, 0.7466], ["Nb", 0.353, 0.1566, 0.9703], ["O", 0.8316, 0.9615, 0.1591], ["O", 0.0838, 0.6019, 0.1403], ["O", 0.0224, 0.7063, 0.4162], ["O", 0.9079, 0.5939, 0.0103], ["O", 0.2481, 0.2401, 0.0716], ["O", 0.0411, 0.4197, 0.0119], ["O", 0.4045, 0.3674, 0.7007], ["O", 0.3797, 0.5635, 0.6071], ["O", 0.7757, 0.4976, 0.6181], ["O", 0.2386, 0.0659, 0.9644], ["O", 0.1696, 0.0351, 0.3841], ["O", 0.5878, 0.122, 0.7571], ["O", 0.9752, 0.9722, 0.7062], ["O", 0.2462, 0.8431, 0.3514], ["Ti", 0.9739, 0.6998, 0.9393], ["O", 0.8792, 0.2994, 0.9531], ["O", 0.3048, 0.7141, 0.748], ["O", 0.5809, 0.4869, 0.7277], ["O", 0.2196, 0.7182, 0.5236], ["O", 0.9067, 0.3071, 0.4999], ["O", 0.7695, 0.9787, 0.7684], ["O", 0.0589, 0.9721, 0.1383], ["O", 0.0354, 0.4304, 0.6257], ["O", 0.433, 0.3796, 0.4865], ["O", 0.9854, 0.1672, 0.3211], ["O", 0.9001, 0.1144, 0.8229], ["O", 0.2974, 0.2826, 0.8862], ["O", 0.7956, 0.1209, 0.6225], ["O", 0.8937, 0.3422, 0.2584], ["Nb", 0.7058, 0.408, 0.7052], ["Nb", 0.0263, 0.0573, 0.4045], ["O", 0.2438, 0.0283, 0.1895], ["O", 0.8926, 0.5774, 0.2329], ["O", 0.973, 0.577, 0.8409], ["O", 0.4254, 0.0551, 0.8911], ["Nb", 0.2522, 0.6389, 0.6512], ["O", 0.8541, 0.4355, 0.0759], ["Nb", 0.1703, 0.356, 0.9886], ["Nb", 0.953, 0.2482, 0.834], ["O", 0.2271, 0.4908, 0.6996], ["Nb", 0.8951, 0.6524, 0.3608], ["O", 0.7742, 0.657, 0.4337], ["O", 0.272, 0.6437, 0.1462], ["O", 0.4087, 0.1239, 0.1045], ["O", 0.5365, 0.3785, 0.2917], ["Nb", 0.1503, 0.9746, 0.0281], ["O", 0.8776, 0.7732, 0.2666], ["O", 0.9125, 0.7972, 0.8417], ["Ti", 0.1663, 0.9424, 0.2746], ["Ti", 0.7089, 0.5433, 0.4913], ["O", 0.9592, 0.7878, 0.0616]]}, "run_times": ["r²SCAN and HSE06 on the channel's crystal in our DFT code (8 atoms): 279 s on 16 vCPUs (AMD EPYC).", "melt, quench and vibrations of the glass with PET-MAD, 6 runs (104 atoms): 1,770 to 3,631 s each on 4 vCPUs (AMD EPYC).", "r²SCAN relaxation of the glass in our DFT code, 6 runs (104 atoms): 393 to 1,127 s each on 16 vCPUs (AMD EPYC, Intel Xeon).", "levels of the glass in our DFT code, once with HSE06 and twice with dielectric-dependent PBE0, 6 runs (104 atoms): 400 to 1,163 s each on 16 vCPUs (AMD EPYC, Intel Xeon).", "melt and quench of the insulator on the channel with PET-MAD, 10 runs (234 atoms): 560 to 1,214 s each on 16 vCPUs (AMD EPYC, Intel Xeon).", "r²SCAN relaxation of the stack in our DFT code, 10 runs (234 atoms): 339 to 1,040 s each on 16 vCPUs (AMD EPYC, Intel Xeon)."]}